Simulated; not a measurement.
{"formula": "Na4SnO4", "space_group": "Cmcm", "property": "band gap", "method": {"name": "HSE06, without phonons or spin–orbit coupling, but for the values that name the coupling", "program": "dft", "known_error": "In our tests on 31 oxides and halides of Zn, Cd, Ga, In, Ge, Sn or Sb, HSE06's gap was nearly always narrower than the measured one, by 0.55 eV on average."}, "notes": ["The change that spin–orbit coupling makes to the gap is from HSE06 made self-consistent with it."], "caution": "The crystal's structure or ground state is in some doubt; see the notes after the results.", "structure": {"cell": {"a": 9.041, "b": 8.612, "c": 6.87}, "sites": [["Na", "8e", 0.1608, 0, 0], ["Na", "8g", 0.1511, 0.2825, 0.25], ["Sn", "4c", 0, 0.6643, 0.25], ["O", "8f", 0, 0.2057, 0.5124], ["O", "8g", 0.1883, 0.5511, 0.25]], "relaxed_in": "r²SCAN", "starting_structure": "a calculated one from the Alexandria database"}, "values": {"band_gap_eV": 3.76, "gap_type": "direct", "valence_top_at": "Γ", "conduction_bottom_at": "Γ", "least_direct_gap_eV": 3.76, "band_gap_with_spin_orbit_eV": 3.76, "least_direct_gap_with_spin_orbit_eV": 3.76}, "ground_state": {"method": "r²SCAN", "program": "dft", "energy_above_hull_meV_per_atom": 50, "band_gap_eV": 2.66, "band_gap_with_spin_orbit_eV": 2.66, "magnetic_order": "none"}, "notes_on_the_results": {"notes": ["The remaining notes are on the crystal's structure and ground state.", "Another structure of this formula, a measured one (COD 4030179) in space group P-1, lies 24 meV per atom below the crystal."]}, "run_times": {"this_property": ["HSE06 single point, 2 runs (18 atoms): 11 s (32 k-points) and 12 s (3×3×3 k-mesh) on 16 vCPUs.", "HSE06+SOC single point (18 atoms, 3×3×3 k-mesh): 2.8 min on 16 vCPUs (Intel Xeon).", "Together these used 51 vCPU-minutes."]}}